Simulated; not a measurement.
{"formula": "ZrFe4As2", "space_group": "P4_2/mnm", "property": "plasma frequency and Fermi velocity", "method": {"name": "r²SCAN", "program": "The DFT code and BoltzTraP2 26.3.1", "known_error": "In our tests on 28 metals, its plasma frequencies missed the measured ones by 13% in the median and were mostly too high, most of all in the magnets Fe and FeSn, at 1.7 and 2.6 times the measured."}, "notes": ["BoltzTraP2 interpolated the bands from 1700 irreducible k-points. The sums over the Fermi surface are at 300 K, without spin–orbit coupling. The plasma frequency is Drude's, unscreened. All electrons are taken to have one mean free path λ, which isn't calculated. Correlations that make electrons heavier are left out.", "These are the figures of the magnetic order that is given, and can change much with that order.", "The remaining notes are on the crystal's structure and ground state.", "r²SCAN puts the magnetic metals Cr, Fe and Co too low in energy beside many of their compounds, so one that has been made can seem unstable, most of all where that element is among its competing phases.", "r²SCAN can give a metal moments that are too large, or that the real one lacks, and can choose the wrong order."], "structure": {"cell": {"a": 7.187, "c": 3.824}, "sites": [["Zr", "2a", 0, 0, 0], ["Fe", "8i", 0.1499, 0.5935, 0], ["As", "4f", 0.2906, 0.2906, 0]], "relaxed_in": "r²SCAN", "starting_structure": "a calculated one, made by putting other elements into a structure from the Materials Project or the Crystallography Open Database and relaxing it with the learned potential PET-OMat"}, "values": {"plasma_frequency_eV": 2.71, "rms_fermi_velocity_1e5_m_per_s": 2.59, "resistivity_times_mean_free_path_1e-16_ohm_m2": 20.1, "lowest_plasma_frequency_eV": 2.5, "highest_plasma_frequency_eV": 3.1, "resistivity_times_mean_free_path_along_best_axis_1e-16_ohm_m2": 16.2, "resistivity_times_mean_free_path_along_worst_axis_1e-16_ohm_m2": 22.8, "spin_polarisation_of_current_percent": 11}, "ground_state": {"method": "r²SCAN", "program": "dft", "energy_above_hull_meV_per_atom": 71, "magnetic_order": "ferromagnetic"}, "notes_on_the_results": {"notes": ["The plasma frequency is 2.50 eV in the ab plane and 3.10 along c, with a root mean square of 2.71.", "The resistivity times λ is 22.8 × 10⁻¹⁶ Ω m² in the ab plane and 16.2 along c, with a harmonic mean of 20.1.", "The mean plasma frequency is 2.02 eV for the majority spin and 1.80 eV for the minority spin, which add in squares. In these sums the two spins have 0.14 and 0.46 states per eV and atom, with root-mean-square velocities of 4.04 and 1.96 × 10⁵ m/s. With one relaxation time, the current's spin polarisation is 11%, in favour of the majority spin."]}, "run_times": {"this_property": ["r²SCAN single point with band energies, 14 runs (14 atoms, 448 k-points, spin-polarised): from 16 s (bands at 120 k-points) to 1.7 min (bands at 320 k-points) on 16 vCPUs, summing to 15 min.", "BoltzTraP2, band interpolation and Boltzmann transport, 5 runs (14 atoms, 16 bands): from 8 s (54 irreducible k-points) to 43 s (1,700 irreducible k-points) on 4 vCPUs (AMD EPYC), summing to 89 s.", "Together these used 4.0 vCPU-hours."]}}